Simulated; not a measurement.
{"formula": "MgMnV5O12", "space_group": "P1", "property": "effective masses", "method": {"name": "r²SCAN+U without spin–orbit coupling or phonons, as the bare bands' conductivity masses, averaged over each edge's carriers at 300 K", "program": "The DFT code and BoltzTraP2 26.3.1"}, "notes": ["A carrier's mass is the harmonic mean over directions.", "The distance to the next band is the least at one k-point, among the states within 0.1 eV of the edge.", "A density-of-states mass is that of one band with both spins which would hold as many carriers.", "The moments are held in their order, which a real crystal may have lost at 300 K. Another order, even of nearly the same energy, can halve or double a heavy mass.", "These masses can depend strongly on the U, and with the same U two codes differed by a quarter in one of our tests. Real carriers in such a crystal may hop as small polarons, which are left out.", "Coordinates of k are in the reciprocal axes of the conventional cell.", "The remaining notes are on the crystal's structure and ground state.", "In our tests on oxides, the gap in r²SCAN with a U missed measured ones by 0.5 eV on average, and was about as often too wide as too narrow.", "r²SCAN+U can choose the wrong magnetic order, or give one to a crystal that really has none."], "caution": "Some of these results are doubtful; see the notes after them.", "structure": {"cell": {"a": 5.445, "b": 6.962, "c": 6.969, "alpha": 75.35, "beta": 71.5, "gamma": 71.47}, "sites": [["Mg", "1a", -0.0058, 0.0055, -0.0047], ["Mn", "1a", 0.9957, 0.6193, 0.381], ["V", "1a", 0.0057, 0.5415, 0.8983], ["V", "1a", 0.4973, 0.8084, 0.1947], ["V", "1a", 0.4878, 0.3426, 0.1075], ["V", "1a", 0.5294, 0.8782, 0.6647], ["V", "1a", 0.9868, 0.1007, 0.4675], ["O", "1a", 0.0665, 0.3226, 0.3292], ["O", "1a", 0.0917, 0.9318, 0.2925], ["O", "1a", 0.1359, 0.0214, 0.6691], ["O", "1a", 0.3526, 0.458, 0.8812], ["O", "1a", 0.4098, 0.8645, 0.9328], ["O", "1a", 0.4191, 0.5409, 0.2496], ["O", "1a", 0.5643, 0.7535, 0.463], ["O", "1a", 0.5705, 0.0731, 0.143], ["O", "1a", 0.6491, 0.121, 0.5611], ["O", "1a", 0.8591, 0.326, 0.9735], ["O", "1a", 0.8981, 0.6897, 0.6759], ["O", "1a", 0.9002, 0.7203, 0.0768]], "relaxed_in": "r²SCAN+U (U = 1.7 eV on Mn and 1 eV on V)", "starting_structure": "a calculated one from the Materials Project"}, "values": {"electron_mass_mₑ": 3.6, "electron_masses_by_direction_mₑ": {"at 5° from c": 1.5, "at 19° from the normal to the bc plane": 12, "at 21° from [11−1]": 13}, "electron_density_of_states_mass_mₑ": 4.8, "effective_density_of_conduction_states_at_300_K_per_cm3": 2.6e+20, "conduction_bottom_at": "near k = (0.11, 0.24, −0.26)", "distance_to_the_next_conduction_band_of_its_spin_eV": 0.08, "distance_to_the_conduction_bottom_of_the_other_spin_eV": 0.48, "hole_mass_mₑ": 7.3, "hole_masses_by_direction_mₑ": {"at 5° from [11−1]": 4.6, "at 20° from [1−11]": 7.2, "at 7° from [1−1−1]": 19}, "hole_density_of_states_mass_mₑ": 5.0, "effective_density_of_valence_states_at_300_K_per_cm3": 2.8e+20, "valence_top_at": "zone-boundary point k = (0.5, 0, 0.5)", "distance_to_the_next_valence_band_of_its_spin_eV": 0.39, "distance_to_the_valence_top_of_the_other_spin_eV": 2.59}, "ground_state": {"method": "r²SCAN+U", "program": "dft", "energy_above_hull_meV_per_atom": 76, "magnetic_order": "ferromagnetic"}, "notes_on_the_results": {"notes": ["HSE06 puts the valence top at zone-boundary point k = (0, 0.5, 0), so the holes' masses may differ from these.", "The gap of these bands, 0.44 eV, is well under HSE06's, 1.79, but HSE06 can overstate the gaps of such compounds, so either may be the nearer.", "The real crystal may be a metal, without these band edges."], "on_the_method": {"known_error": "We have no test on magnets or on bands as narrow as its electrons' and holes', whose masses depend strongly on the functional and the U, and whose real carriers often hop as small polarons."}}, "run_times": {"this_property": ["r²SCAN+U single point with band energies, 6 runs (19 atoms, 192 k-points, spin-polarised): from 39 s (bands at 1 k-point) to 2.0 min (bands at 320 k-points) on 16 vCPUs (AMD EPYC), summing to 8.3 min.", "BoltzTraP2, band interpolation and Boltzmann transport (19 atoms, 7 bands, 659 irreducible k-points): 11 s on 4 vCPUs (AMD EPYC).", "Together these used 2.2 vCPU-hours."]}}